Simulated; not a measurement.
{"title": "MeOH replacing H on (*Si)(*SiH)₂SiH, on Si(110), with one H on each top Si atom", "sort": "exchange of an end group", "process": "chemical etching, by neutral molecules or atoms in a vacuum, with no ions, light or solvent", "equation": "(*Si)(*SiH)₂SiH + MeOH(g) → (*Si)(*SiH)₂Si(OCH₃) + H₂(g)", "notation": "A star marks an atom that is bound to the rest of the solid, a dot a dangling bond, and (g) one molecule or atom in the gas.", "surface": "Si(110), with one H on each top Si atom.", "molecules": ["MeOH, methanol"], "series": [{"series": "A molecule breaks one of a surface atom's bonds (the proton's relay: none; the surface: Si(110), with one H on each top Si atom; the site: 1; the bond: to H; the atom's end groups: H; the atom's bonds to the solid: 3)", "what_changes": "the etchant", "here": "MeOH"}, {"series": "A molecule breaks one of a surface atom's bonds (the etchant: MeOH; the proton's relay: none; the atom's end groups: H; the atom's bonds to the solid: 3; the kind of bond: an end group's)", "what_changes": "the surface and its site", "here": "Si(110), with one H on each top Si atom; site 1; (*Si)(*SiH)₂SiH; bond to H"}], "method": {"slab": "The slab was cut from the bulk crystal, with 5 atomic layers and an H-capped back. The lowest layer and its H are held. For this record DFT relaxed all but the 24 held atoms of the slab's 84 (Si₆₀H₂₄), in a periodic cell of 11.53 by 10.87 Å at 90° (1.25 nm²) that is 27.5 Å high. The cell's sides and the held atoms' places were set beforehand, with our DFT code, another plane-wave PAW code.", "dft": "Plane-wave PAW DFT in VASP 6.6.1, with a cutoff of 500 eV, a 2×2 mesh of k-points shifted from Γ by 0.5 and 0.5 of a step, Gaussian smearing of 0.01 eV and a dipole correction. Each gas is one molecule in a box, at the same cutoff. The PAW datasets are VASP's C_GW_new, H_GW, O_GW_new and Si, whose projectors are applied in real space on slabs. Structures were converged on r²SCAN+rVV10's own forces, to 0.03 eV/Å unless a doubt says otherwise, by our optimiser, in which a learned potential only chooses the next point. Each energy is then a single point from a fresh start, with its total moment held at a whole number. Where a closed shell on a slab had orbitals that polarise easily, or a narrow gap, a start with opposed moments was tried too, and a triplet if that won, if the gap was narrow or, in r²SCAN+rVV10, if one atom had filled and empty levels close together. A molecule with a small gap was tried at other total moments. Other methods began from r²SCAN+rVV10's moments, and on a slab kept an open shell's total. The lowest state is given, and that search can miss a lower one. The values in HSE06-D3(BJ), rev-vdW-DF2 and RPBE are such single points on r²SCAN+rVV10's structures, and not those methods' own minima or saddles. RPBE has no dispersion term, so can put a state that dispersion binds, as it does a large adsorbed molecule, far too high. Short launches in RPBE start each run, seed its spins, and print the charges of r²SCAN+rVV10's orbitals, which they then hold still. Their energies and forces, of which VASP can warn, aren't used. HSE06's exact exchange is on VASP's coarser grid (PRECFOCK = Fast), which by an estimate puts about 1% of such cases off by 0.02 to 0.05 eV, or over 10% of a small value.", "search": "Paths were searched with the potential PET-MAD (PET-MAD-S 1.6, learned from r²SCAN without spin), with D3(BJ) added. From 1 choice of reacting atoms it relaxed 112 poses with the bonds half made, tried to climb from 16 of them to saddles, and drove the bonds from 10 other starts, and found 25 paths, repeats included. 3 of the lowest paths were then tried in DFT. The record gives one that runs downhill from the gas if there is one, and otherwise the lowest, preferring those without side reactions. Each saddle has a negative curvature in DFT, and was followed down on both sides. A lower path, or another reaction altogether, may exist. Any barrier between the gas and the path's start wasn't searched for in DFT. Beside those counts, a second search from 40 new starts, with another learned potential, offered DFT one further path. The lowest product was also sought by a second search, from new starts.", "clusters": "A value “on a cluster” is the slab's in HSE06-D3(BJ), plus the named method's less HSE06-D3(BJ)'s on CH14OSi4, which is cut from each structure around the reacting atoms, with H on its 7 cut bonds. A gas is its own cluster. Those runs are PySCF's, all-electron and scalar-relativistic (X2C), with density fitting and no counterpoise correction. The functionals are in x2c-TZVPPall with added diffuse functions, and the VV10 and rVV10 terms are evaluated on densities that were converged without them. CCSD(T) is on restricted Hartree–Fock orbitals in x2c-TZVPPall, with a frozen core, and without the empty natural orbitals that MP2 and HSE06 hardly fill. MP2 adds those orbitals and the step to x2c-QZVPPall with diffuse functions, without extrapolating. Whatever the cluster leaves out, such as most of a molecule's binding by dispersion, stays the hybrid's. As a test of the cut, the change from r²SCAN+rVV10 to HSE06-D3(BJ) in the barrier differs by 0.02 eV between cluster and slab, or 1% of that value. In six steps of deposition, ωB97M-V's values on a cluster lay a mean 0.07 eV (6%) from its values on the whole slab in our DFT code, mostly binding more, and 0.19 eV (25%) for one adsorption.", "zero_point_terms": "They are harmonic, from the vibrations of 13 atoms at and around the reacting bonds, with all the others held. DFT's are from central differences of 0.03 Å, which soften the turning of an X–H, so that a free H₂'s or HF's reads up to about 200i cm⁻¹. "}, "known_errors": ["Where 17 saddles from the same search were set against experiments, mostly for small molecules on silicon and metals, r²SCAN+rVV10's energy from the gas was off by 0.38 eV on average (70% of their mean size), and too low in 16. Against seven measured activation energies of eliminations from silanes, halodisilanes and germanes in the gas, r²SCAN+rVV10 with zero-point terms was off by 0.18 eV on average (8%), and missed our mark on the changes between like reactions (0.28 eV off, or about 100% of their mean size). On those molecules ωB97M-V (7%) and CCSD(T) (5%) met our marks. The highest step of one atom's removal didn't predict the measured activation energies of eight whole etches of Si and SiO₂, and missed our mark. Three of those, all by halogens or their atoms, had a stage for which no path to a stable product was found, and the other five were off by 0.8 eV on average (about 80%). These checks, and any counts of repeated searches, are from calculations in our DFT code, another code. The quickest 26 of 28 steps that were searched afresh in both codes had the same sort of outcome, though in one a search found only a part of the path. Their r²SCAN+rVV10 barriers and other energies differed by a mean 0.018 eV (under 2%), and by at most 0.05 eV but for two reaction energies (0.13 and 0.28 eV), whose searches probably found different products. The other 2 weren't compared.", "In a random 44 steps with a whole barrier, a harder search from another seed moved that by a mean 0.04 eV (3%), and lowered no highest saddle by over 0.05 eV, but in two it found only a barrier 0.3 or 0.5 eV (5 or 48%) higher. Of eight with a partial or stray path, it lowered one by 1.05 eV (75% of those barriers' mean). Of 11 with no barrier, it gave a saddle in one. ", "Energies are electronic ones, extrapolated to no smearing, with no zero-point, thermal or entropy terms and no spin–orbit coupling. They hold for this slab and coverage, and the slab's size wasn't varied for this case."], "reacting_bonds": {"mechanism_searched": "The reacting Si atom gains OCH₃, and the H atom from which it parts gains H.", "site_and_mechanism": "directly", "bonds_to_form": ["Si49–O86", "H73–H90"], "bonds_to_break": ["O86–H90", "Si49–H73"]}, "outcome": "One saddle was found on the path.", "values": [{"quantity": "barrier", "definition": "The energy of the saddle less that of the path's start.", "eV": {"r²SCAN+rVV10": 1.53, "CCSD(T) on a cluster": 1.76, "HSE06-D3(BJ)": 1.6, "rev-vdW-DF2": 1.45, "RPBE": 1.75, "ωB97M-V on a cluster": 1.7}, "agreement": "The slab's 3 methods with dispersion span 0.15 eV, or 10% of r²SCAN+rVV10's value.", "zero_point_term_to_add_eV": {"r²SCAN+rVV10": -0.11}}, {"quantity": "saddle's energy from the gas", "definition": "The energy of the saddle less that of the reactants apart. It's negative where the saddle lies below the gas's level.", "eV": {"r²SCAN+rVV10": 1.31, "CCSD(T) on a cluster": 1.56, "HSE06-D3(BJ)": 1.39, "rev-vdW-DF2": 1.24, "RPBE": 1.86, "ωB97M-V on a cluster": 1.47}, "agreement": "The slab's 3 methods with dispersion agree on the sign, and span 0.15 eV, or 11% of r²SCAN+rVV10's value. RPBE, without dispersion, has the same sign as r²SCAN+rVV10.", "zero_point_term_to_add_eV": {"r²SCAN+rVV10": -0.09}}, {"quantity": "reverse barrier", "definition": "The energy of the saddle less that of the path's end.", "eV": {"r²SCAN+rVV10": 2.04, "CCSD(T) on a cluster": 2.28, "HSE06-D3(BJ)": 2.02, "rev-vdW-DF2": 2.02, "RPBE": 2.18, "ωB97M-V on a cluster": 2.18}, "agreement": "The slab's 3 methods with dispersion span 0.02 eV, or 1% of r²SCAN+rVV10's value.", "zero_point_term_to_add_eV": {"r²SCAN+rVV10": 0.07}}, {"quantity": "largest rise", "definition": "Each method's own largest rise from one state to a later one, between the reactants and the products, among the states that it calculated. In r²SCAN+rVV10 it's from the path's start to the saddle.", "eV": {"r²SCAN+rVV10": 1.53, "CCSD(T) on a cluster": 1.76, "HSE06-D3(BJ)": 1.6, "rev-vdW-DF2": 1.45, "RPBE": 1.86, "ωB97M-V on a cluster": 1.7}, "agreement": "The slab's 3 methods with dispersion span 0.15 eV, or 10% of r²SCAN+rVV10's value.", "zero_point_term_to_add_eV": {"r²SCAN+rVV10": -0.11}}, {"quantity": "adsorption energy", "definition": "The energy of the path's start less that of the reactants apart. It's negative where the gas binds, before it reacts. Only places near the reacting sites were searched.", "eV": {"r²SCAN+rVV10": -0.23, "CCSD(T) on a cluster": -0.21, "HSE06-D3(BJ)": -0.21, "rev-vdW-DF2": -0.21, "RPBE": 0.11, "ωB97M-V on a cluster": -0.22}, "agreement": "The slab's 3 methods with dispersion agree on the sign, and span 0.02 eV, or 9% of r²SCAN+rVV10's value. RPBE, without dispersion, has the opposite sign to r²SCAN+rVV10.", "zero_point_term_to_add_eV": {"r²SCAN+rVV10": 0.03}}, {"quantity": "reaction energy", "definition": "The energy of the products apart less that of the reactants apart. It's negative where the step releases energy. The surface after was relaxed from this path's end, and may not be in its lowest form.", "eV": {"r²SCAN+rVV10": -0.71, "CCSD(T) on a cluster": -0.67, "HSE06-D3(BJ)": -0.58, "rev-vdW-DF2": -0.73, "RPBE": -0.32, "ωB97M-V on a cluster": -0.66}, "agreement": "The slab's 3 methods with dispersion agree on the sign, and span 0.15 eV, or 21% of r²SCAN+rVV10's value. RPBE, without dispersion, has the same sign as r²SCAN+rVV10.", "zero_point_term_to_add_eV": {"r²SCAN+rVV10": -0.19}}, {"quantity": "reaction energy before anything leaves", "definition": "The energy of the path's end less that of the reactants apart.", "eV": {"r²SCAN+rVV10": -0.74, "CCSD(T) on a cluster": -0.72, "HSE06-D3(BJ)": -0.63, "rev-vdW-DF2": -0.78, "RPBE": -0.32, "ωB97M-V on a cluster": -0.71}, "agreement": "The slab's 3 methods with dispersion agree on the sign, and span 0.15 eV, or 20% of r²SCAN+rVV10's value. RPBE, without dispersion, has the same sign as r²SCAN+rVV10.", "zero_point_term_to_add_eV": {"r²SCAN+rVV10": -0.16}}, {"quantity": "desorption energy of what leaves", "definition": "The energy of the products apart less that of the path's end. It includes the surface's relaxation afterwards, and no barrier to it was searched for.", "eV": {"r²SCAN+rVV10": 0.03, "CCSD(T) on a cluster": 0.05, "HSE06-D3(BJ)": 0.06, "rev-vdW-DF2": 0.05, "RPBE": 0.0, "ωB97M-V on a cluster": 0.05}, "agreement": "The slab's 3 methods with dispersion agree on the sign, and span 0.03 eV.", "zero_point_term_to_add_eV": {"r²SCAN+rVV10": -0.03}}], "rate_constants": {"about": "log₁₀ of rates in s⁻¹ over one saddle at one site, by harmonic transition-state theory. Each takes its method's energies, and r²SCAN+rVV10's quantum vibrations of the atoms that the zero-point terms cover, with those under 50 cm⁻¹ raised to that. The spread is that of the methods with dispersion. It isn't the whole error, since tunnelling, other paths, anharmonic motion and the other atoms' entropy are left out. None is given where a barrier is too low for the theory, or from a molecule that the method binds by under 3kT. They haven't been checked against measurements, and aren't rates of growth or etching.", "tables": [{"of": "From the gas over the saddle. It's for a free site and an ideal gas at 1 Torr, and holds while adsorbed molecules mostly desorb again. None is given where they would mostly fill the site.", "rates": [{"celsius": 25, "log10_per_second": {"r²SCAN+rVV10": -19.2, "CCSD(T) on a cluster": -23.4, "HSE06-D3(BJ)": -20.5, "rev-vdW-DF2": -18.1, "RPBE": -28.5, "ωB97M-V on a cluster": -22.0}, "spread_in_decades": 5.3}, {"celsius": 250, "log10_per_second": {"r²SCAN+rVV10": -10.2, "CCSD(T) on a cluster": -12.6, "HSE06-D3(BJ)": -10.9, "rev-vdW-DF2": -9.5, "RPBE": -15.4, "ωB97M-V on a cluster": -11.7}, "spread_in_decades": 3.1}, {"celsius": 600, "log10_per_second": {"r²SCAN+rVV10": -5.2, "CCSD(T) on a cluster": -6.6, "HSE06-D3(BJ)": -5.6, "rev-vdW-DF2": -4.8, "RPBE": -8.3, "ωB97M-V on a cluster": -6.1}, "spread_in_decades": 1.8}]}, {"of": "From the path's start over the saddle. The molecule can desorb instead, so this doesn't rank gases by how readily they react.", "rates": [{"celsius": 25, "log10_per_second": {"r²SCAN+rVV10": -12.4, "CCSD(T) on a cluster": -16.3, "HSE06-D3(BJ)": -13.5, "rev-vdW-DF2": -11.1, "RPBE": null, "ωB97M-V on a cluster": -15.1}, "spread_in_decades": 5.2}, {"celsius": 250, "log10_per_second": {"r²SCAN+rVV10": -2.2, "CCSD(T) on a cluster": -4.4, "HSE06-D3(BJ)": -2.8, "rev-vdW-DF2": -1.4, "RPBE": null, "ωB97M-V on a cluster": -3.8}, "spread_in_decades": 3.0}]}]}, "notes": ["A separate search over sites and conformers found no product of this equation alone that lies more than 0.05 eV below this path's."], "states": {"about": "All of these are r²SCAN+rVV10's, unless a key names another method. An atom's number is its place in the cell, and a bonded neighbour is any atom within about 1.3 times the sum of the covalent radii, which at a saddle can be a mere contact. Energies count from the surface before the step, with any arriving gas far away. An imaginary wavenumber is from DFT's curvature along a direction that the optimiser's model gave, so its size is roughly a lower limit. Stiff vibrations are the harmonic ones above 1300 cm⁻¹, of the atoms around the reacting bonds alone. A slab's gap and edges are those of the whole thin slab at its k-points, surface states and underside included, so they aren't the material's own. Those points omit Γ, so they can overstate even the slab's gap, and serve only to compare states. Where a molecule has no bound empty level, its LUMO is a state of its box. The dipole is the whole cell's, and is positive where its positive end is on top. Bader's charges are left out where their basins were doubtful, and on a slab with covalent bonds between like atoms, where their signs can mislead. Hirshfeld's are on another scale, and are usually several times smaller. ", "in_order": [{"state": "the surface before the step", "is": "a minimum", "lengths_Å": {"Si49–H73": 1.49}, "stiff_vibrations_per_cm": [2145, 2146, 2150], "bonded_neighbours_Å": {"Si49": "H73 1.49, Si56 2.34, Si58 2.34, Si46 2.35", "H73": "Si49 1.49"}, "hirshfeld_charges_e": {"Si49": 0.07, "H73": -0.07}, "gap_eV": {"r²SCAN+rVV10": 2.07, "HSE06-D3(BJ)": 2.51}, "band_edges_from_the_vacuum_eV": {"r²SCAN+rVV10": {"highest_filled": -5.31, "lowest_empty": -3.23}, "HSE06-D3(BJ)": {"highest_filled": -5.54, "lowest_empty": -3.03}}, "dipole_e_Å": 0.0}, {"state": "the arriving gas", "is": "a molecule of CH₄O", "lengths_Å": {"O86–H90": 0.96}, "stiff_vibrations_per_cm": [1369, 1464, 1487, 1501, 2985, 3039, 3116, 3801], "bonded_neighbours_Å": {"O86": "H90 0.96, C85 1.42", "H90": "O86 0.96"}, "hirshfeld_charges_e": {"O86": -0.24, "H90": 0.16}, "homo_lumo_gap_eV": {"r²SCAN+rVV10": 6.37, "HSE06-D3(BJ)": 7.04}}, {"state": "the path's start", "is": "a minimum", "energy_eV": -0.23, "lengths_Å": {"Si49–O86": 3.59, "H73–H90": 2.18, "O86–H90": 0.96, "Si49–H73": 1.5}, "bonded_neighbours_Å": {"Si49": "H73 1.50, Si58 2.34, Si56 2.35, Si46 2.35", "H73": "Si49 1.50", "O86": "H90 0.96, C85 1.42", "H90": "O86 0.96"}, "hirshfeld_charges_e": {"Si49": 0.07, "H73": -0.07, "O86": -0.21, "H90": 0.14}, "gap_eV": {"r²SCAN+rVV10": 2.07, "HSE06-D3(BJ)": 2.51}, "dipole_e_Å": 0.07}, {"state": "the saddle", "is": "a saddle", "energy_eV": 1.31, "lengths_Å": {"Si49–O86": 1.88, "H73–H90": 1.11, "O86–H90": 1.14, "Si49–H73": 1.76}, "angles_deg": {"H90–O86–Si49": 76, "H73–Si49–O86": 69, "O86–H90–H73": 133, "Si49–H73–H90": 82}, "imaginary_wavenumber_per_cm": 1155, "bonded_neighbours_Å": {"Si49": "H73 1.76, O86 1.88, Si58 2.35, Si46 2.36, Si56 2.39", "H73": "Si49 1.76", "O86": "H90 1.14, C85 1.44, Si49 1.88", "H90": "O86 1.14"}, "hirshfeld_charges_e": {"Si49": 0.13, "H73": -0.09, "O86": -0.13, "H90": 0.08}, "gap_eV": {"r²SCAN+rVV10": 2.05, "HSE06-D3(BJ)": 2.48}, "dipole_e_Å": 0.39}, {"state": "the path's end", "is": "a minimum", "energy_eV": -0.74, "lengths_Å": {"Si49–O86": 1.66, "H73–H90": 0.74, "O86–H90": 4.51, "Si49–H73": 5.21}, "bonded_neighbours_Å": {"Si49": "O86 1.66, Si46 2.34, Si58 2.35, Si56 2.35", "H73": "H90 0.74", "O86": "C85 1.42, Si49 1.66", "H90": "H73 0.74"}, "hirshfeld_charges_e": {"Si49": 0.16, "H73": -0.01, "O86": -0.22, "H90": 0.0}, "gap_eV": {"r²SCAN+rVV10": 2.08, "HSE06-D3(BJ)": 2.52}, "dipole_e_Å": 0.17}, {"state": "the surface after the step", "is": "a minimum", "lengths_Å": {"Si49–O86": 1.66}, "stiff_vibrations_per_cm": [1464, 1478, 1484, 2135, 2138, 2979, 3043, 3096], "bonded_neighbours_Å": {"Si49": "O86 1.66, Si46 2.34, Si58 2.35, Si56 2.35", "O86": "C85 1.42, Si49 1.66"}, "hirshfeld_charges_e": {"Si49": 0.16, "O86": -0.22}, "gap_eV": {"r²SCAN+rVV10": 2.09, "HSE06-D3(BJ)": 2.52}, "band_edges_from_the_vacuum_eV": {"r²SCAN+rVV10": {"highest_filled": -5.06, "lowest_empty": -2.97}, "HSE06-D3(BJ)": {"highest_filled": -5.3, "lowest_empty": -2.78}}, "dipole_e_Å": 0.17}, {"state": "the leaving gas", "is": "a molecule of H₂", "lengths_Å": {"H73–H90": 0.74}, "stiff_vibrations_per_cm": [4386], "bonded_neighbours_Å": {"H73": "H90 0.74", "H90": "H73 0.74"}, "hirshfeld_charges_e": {"H73": 0.0, "H90": 0.0}, "homo_lumo_gap_eV": {"r²SCAN+rVV10": 10.86, "HSE06-D3(BJ)": 11.46}}]}, "structures": {"about": "Positions in Å of the reacting groups and the atoms that hold them, with the vacuum along +z. The minima and saddles are r²SCAN+rVV10's. The slab is periodic in its plane, so two bonded atoms may be printed a cell apart.", "the path's start": "Si46 5.76 2.72 12.95; Si49 5.77 4.09 14.86; Si56 3.83 5.42 14.90; Si58 7.69 5.43 14.86; H73 5.81 3.19 16.05; C85 4.80 4.92 18.48; O86 3.81 4.10 17.87; H87 4.30 5.84 18.78; H88 5.23 4.44 19.37; H89 5.61 5.17 17.79; H90 4.24 3.30 17.55", "the saddle": "Si46 5.76 2.73 12.98; Si49 5.82 4.04 14.95; Si56 3.88 5.43 14.83; Si58 7.69 5.45 14.87; H73 6.93 2.82 15.57; C85 4.89 4.12 17.78; O86 5.23 3.37 16.60; H87 3.84 4.43 17.70; H88 5.01 3.46 18.64; H89 5.52 5.00 17.88; H90 6.24 2.87 16.44", "the path's end": "Si46 5.77 2.71 12.93; Si49 5.77 4.06 14.84; Si56 3.85 5.43 14.87; Si58 7.68 5.43 14.86; H73 8.99 1.83 18.27; C85 5.79 3.35 17.45; O86 5.78 2.96 16.08; H87 4.89 3.92 17.70; H88 5.83 2.44 18.05; H89 6.67 3.96 17.68; H90 9.00 1.79 19.02"}, "run_times": ["search for the step's paths with the learned potential PET-MAD and D3(BJ) (90 atoms): 1,895 s on 16 vCPUs (AMD EPYC).", "starts for a second search with the learned potential PET-MAD and D3(BJ) (90 atoms): 285 s on 8 vCPUs (AMD EPYC).", "searches for saddles and their ends with a learned potential, and not DFT (90 atoms): 29 s on one shared H100.", "single points on a second search's paths with the learned potential PET-MAD and D3(BJ) (90 atoms): 34 s on 4 vCPUs (AMD EPYC).", "search for the lowest product with the learned potential PET-MAD and D3(BJ) (90 atoms): 277 s on 16 vCPUs (Intel Xeon).", "first guesses at the step's saddles with the learned potential PET-MAD and D3(BJ) (90 atoms): 310 s on 16 vCPUs (Intel Xeon).", "relaxations with a learned potential, and not DFT (88 atoms): 32 s on one shared H100.", "checks of the proposed structures with the learned potential PET-MAD and D3(BJ) (90 atoms): 35 s on 8 vCPUs (AMD EPYC).", "single points of a molecule or a capped cluster in HSE06-D3(BJ), ωB97M-V, r²SCAN+rVV10, in a triple-zeta basis, in PySCF, 7 runs (2 to 20 atoms): 4 to 140 s each on 8 vCPUs (AMD EPYC).", "CCSD(T) of a molecule or a capped cluster in a triple-zeta basis, with MP2 in a quadruple-zeta one, in PySCF, 7 runs (2 to 20 atoms): 4 to 346 s each on 8 vCPUs (AMD EPYC)."]}